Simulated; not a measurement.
{"formula": "TiVCrFe", "space_group": "P4mm", "property": "optical response and colour of a metal", "method": {"name": "r²SCAN", "program": "dft", "known_error": "In our tests on 21 metals, its reflectance near 633 nm missed the measured one by 4 percentage points in the median, but by 19 to 28 in copper, TiN and AuAl₂, and in an earlier test by 38 in VN."}, "notes": ["The spectrum is that of independent particles, without local fields or spin–orbit coupling. The free electrons' damping isn't calculated, but taken as 0.1 eV. The transitions between bands are smeared by 0.1 eV, and their lifetimes, which would smooth peaks and dips, are left out.", "A reflectance is a flat surface's at normal incidence, and the colour is that of its mirror reflection in daylight. They and ε are means over polarisations. The film is free-standing and has that mean ε, and the sunlight is AM1.5G. The sphere is far smaller than the wavelength, and a value for a range is a mean over photon energy. The dip is the lowest clear local minimum from 390 to 750 nm, and its place is only rough.", "These are the figures of the magnetic order that is given, and can change much with that order. The plasma energy and colour can be far off if the moments are false.", "The lowest plasmon is taken as the first energy at which ε₁ rises through zero with an ε₂ under 2, or under 5 if that zero is sharp. The strongest peak of energy loss can lie far higher. Over 8 eV ε₁ often grazes zero, so the plasmon can be many eV wide, and another zero could have counted. Its energy hasn't been tested against measurement.", "The remaining notes are on the crystal's structure and ground state.", "r²SCAN puts the magnetic metals Cr, Fe and Co too low in energy beside many of their compounds, so one that has been made can seem unstable, most of all where that element is among its competing phases.", "r²SCAN can give a metal moments that are too large, or that the real one lacks, and can choose the wrong order."], "values": {"unscreened_plasma_energy_of_free_electrons_eV": 4.69, "least_unscreened_plasma_energy_over_polarisations_eV": 4.45, "polarisation_of_plasmon_and_onset": "none, as they are those of the mean ε", "lowest_plasmon_eV": 10.47, "interband_onset_eV": null, "reflectance_percent": {"450 nm": 54, "550 nm": 52, "633 nm": 52, "650 nm": 53}, "permittivity_at_633_nm": {"ε1": 6.6, "ε2": 23}, "dip_in_reflectance": {"wavelength_nm": 530, "reflectance_percent": 52}, "interband_ε2": {"0.5 eV": 33, "0.75 eV": 33, "1 eV": 35, "1.25 eV": 29, "1.5 eV": 30, "2 eV": 23, "3 eV": 25, "5 eV": 9.4}, "colour_CIELAB": {"L*": 78, "a*": 1, "b*": -2, "C*": 2}, "sunlight_absorbed_by_an_opaque_piece_percent": 43, "daylight_through_a_10_nm_film_percent": 18, "width_of_hyperbolic_range_eV": 0.0, "absorption_of_a_small_sphere_in_water_um2_per_um3": {"400 to 700 nm": 9.4, "700 to 1350 nm": 4.5}, "mean_interband_ε2_from_800_to_2500_nm": 32}, "structure": {"cell": {"a": 2.979, "c": 5.974}, "sites": [["Ti", "1a", 0, 0, 0], ["V", "1a", 0, 0, 0.4966], ["Cr", "1b", 0.5, 0.5, 0.7372], ["Fe", "1b", 0.5, 0.5, 0.2605]], "relaxed_in": "r²SCAN", "starting_structure": "a calculated one from the Alexandria database"}, "ground_state": {"method": "r²SCAN", "program": "dft", "energy_above_hull_meV_per_atom": 56, "magnetic_order": "ferrimagnetic"}, "notes_on_the_results": {"notes": ["The free electrons' plasma energy is 4.69 eV (4.8 across c and 4.4 along c). The mean ε₁ first rises through zero at 0.83 eV, but with an ε₂ of 38 that is too damped to count as a plasmon. The lowest zero that is sharp, or has little loss, is the plasmon at 10.47 eV.", "The mean ε₂ of the transitions between bands is already over 1 at 0.3 eV, the lowest energy that is looked at, so no onset is given. A clear window, in which it stays under 1 just above the plasmon, is looked for only where the plasmon lies under 5 eV.", "The absorption of a small sphere of it in water has no strong, clear peak between 0.5 and 5 eV, but rises to 41 μm² per μm³ by 5 eV. The sphere's plasmon needs ε₁ near −3.5 and a small ε₂.", "From 0.70 eV to 1.05 eV, ε₁ is negative for one polarisation and positive for another, and that is the widest of several such stretches. But to count as hyperbolic it has to be larger in size than ε₂ in both, and no such range is 0.05 eV wide. Within that stretch it comes nearest at 0.79 eV, where ε is −7.7 + 37i across c and 8.2 + 39i along c."]}, "run_times": {"this_property": ["r²SCAN single point with independent-particle optics (4 atoms, 3,872 k-points, 968-point k-mesh for the optics, 68 bands, k·p interpolation between the k-points, spin-polarised): 2.0 min on 4 vCPUs (Intel Xeon)."]}}